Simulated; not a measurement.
{"formula": "K2Si2O5", "space_group": "Cc", "property": "doping limits", "method": {"name": "r²SCAN supercells of the charged native defects, at one k-point, corrected for their size, and set against HSE06's band edges", "program": "VASP 6.6.1, with our DFT code for the band edges and the permittivity, and pydefect 0.10.1 for the correction", "known_error": "Where two crystals' limits differed by 0.75 eV or more, the one with the lower value had reached the higher measured carrier density in 26 of 26 p-type pairs, mostly against three oxides, and 36 of 47 n-type ones, and in wide gaps the limits can be too hopeful by 0.7 eV or more."}, "notes": ["A limit is the Fermi level at which the first of these native defects costs nothing, and says nothing of whether a dopant dissolves or is shallow.", "The remaining notes are on the crystal's structure and ground state.", "The gap in r²SCAN is typically 20 to 30% too narrow, by our tests."], "caution": "Some of these results are doubtful; see the notes after them.", "values": {"host_band_gap_eV": 6.17, "p_type_limit_above_valence_band_eV": 1.66, "n_type_limit_below_conduction_band_eV": 0.95, "growth_for_these_limits": "the best for each doping", "are_only_lower_bounds": true}, "structure": {"cell": {"a": 16.445, "b": 11.258, "c": 9.958, "beta": 116.19}, "sites": [["K", "4a", 0, 0.015, 0], ["K", "4a", 0.0221, 0.2366, 0.7626], ["K", "4a", 0.0611, 0.4768, 0.9441], ["K", "4a", 0.1587, 0.2236, 0.6012], ["K", "4a", 0.3106, 0.2318, -0.0035], ["K", "4a", 0.363, 0.2413, 0.4082], ["Si", "4a", 0.1046, 0.2713, 0.2158], ["Si", "4a", 0.2007, 0.0269, 0.3541], ["Si", "4a", 0.2205, 0.4839, 0.8026], ["Si", "4a", 0.3284, 0.0175, 0.7001], ["Si", "4a", 0.3416, 0.4823, 0.6433], ["Si", "4a", 0.446, 0.2525, 0.8028], ["O", "4a", 0.0404, 0.298, 0.3023], ["O", "4a", 0.047, 0.2432, 0.0455], ["O", "4a", 0.1199, 0.058, 0.7625], ["O", "4a", 0.1614, 0.3804, 0.8191], ["O", "4a", 0.1658, 0.3915, 0.2402], ["O", "4a", 0.1791, 0.1705, 0.3202], ["O", "4a", 0.2374, 0.015, 0.5372], ["O", "4a", 0.2557, 0.4411, 0.677], ["O", "4a", 0.2907, 0.0039, 0.828], ["O", "4a", 0.3086, 0.4815, 0.4605], ["O", "4a", 0.3647, 0.1558, 0.7126], ["O", "4a", 0.3818, 0.3959, 0.22], ["O", "4a", 0.4004, 0.0818, 0.2235], ["O", "4a", 0.4155, 0.3716, 0.6954], ["O", "4a", 0.4641, 0.2762, 0.9689]], "relaxed_in": "r²SCAN", "starting_structure": "a measured one from the Crystallography Open Database"}, "ground_state": {"method": "r²SCAN", "program": "our DFT code", "energy_above_hull_meV_per_atom": 0, "magnetic_order": "none"}, "notes_on_the_results": {"notes": ["The limits are from vacancies of K, Si and O; interstitial K, Si and O; the antisites O on K, O on Si, K on O and Si on O. Of the sites of K, Si and O, only three each were calculated. Net charges are in brackets, with any spin. With its electrons paired, each is taken at its usual charges, or, if it has none, at growing charges of both signs, up to one that is too great for it, and beyond 4 only as far as its ions' full charges lead. Unpaired electrons are tried where one of those states has a level for them. A listed state needn't be the defect's stable one anywhere in the gap, and at a high charge may include carriers that the host traps beside it. The supercell has 54 atoms, and its images lie 10.0 Å apart. There, at one mean-value k-point, away from Γ, VASP relaxed 124 defect structures with PBEsol, and then, with r²SCAN, each defect's best at each charge that it held. A relaxation stops, often at its first step in the second functional, once it is predicted to gain under 4 meV more in the first or 8 meV in the second, and that gain is counted. One that runs out of steps may have up to 50 meV left. The size correction (after Kumagai and Oba) uses a static permittivity of 5.5 to 7.3 by axis.", "Aligned by the mean electrostatic potential, HSE06's valence-band top lies 0.81 eV below r²SCAN's, and its conduction-band bottom 0.27 eV above r²SCAN's, whose gap is 5.09 eV with the supercell's settings. The chemical potentials are bounded by the crystal's competing phases, calculated in our DFT code with r²SCAN at 0 K, and by O₂ at 1000 K and 1 bar, with free energies from CODATA and the NIST-JANAF tables. Any lower form of its own formula is ignored.", "p-type limit: 1.66 eV, counted from the valence-band top into the gap. With the Fermi level there, interstitial K (+) costs nothing. This is in the growth that favours p-type doping most, with chemical potentials, counted from the elements at 0 K, of −2.59 eV for K, −6.96 eV for Si and −1.10 eV for O, in equilibrium with O₂ gas at 1000 K and 1 bar and solid K₂Si₄O₉ from the Materials Project.", "In that growth, with the Fermi level at the valence-band top, the formation energies, in the order in which the donors would pin it, are −1.66 eV for interstitial K (+), −1.63 eV for the O vacancy (2+), 0.92 eV for K on O (2+, spin 1/2), 2.31 eV for the O vacancy (+, spin 1/2), 5.69 eV for O on Si (2+), 2.88 eV for K on O (+), 3.25 eV for O on K (+) and 5.85 eV for O on Si (+, spin 1/2). For interstitial Si (4+), K on O (3+), Si on O (2+), Si on O (4+) and Si on O (6+) there is only a rough estimate from PBEsol, by which each would pin the Fermi level later. Interstitial K (+) has 5 O at 2.53 to 3.00 Å and 1 K at 2.88 Å.", "n-type limit: 0.95 eV, counted from the conduction-band bottom into the gap. With the Fermi level there, the K vacancy (−) costs nothing. This is in the growth that favours n-type doping most, with chemical potentials, counted from the elements at 0 K, of −0.57 eV for K, 0.00 eV for Si and −4.69 eV for O, in equilibrium with elemental Si and solid K₂SiO₃ (structure by analogy). The limit depends on how stable solid K₂SiO₃ really is, for which only a predicted structure was used.", "In that growth, with the Fermi level at the conduction-band bottom, the formation energies, in the order in which the acceptors would pin it, are −0.95 eV for the K vacancy (−), −0.03 eV for interstitial O (2−), 2.21 eV for O on K (2−, spin 1/2), 2.25 eV for Si on O (2−), 2.09 eV for Si on O (−, spin 1/2), 3.23 eV for interstitial O (−, spin 1/2), 4.79 eV for O on K (−), 10.82 eV for O on Si (2−) and 13.31 eV for O on Si (−, spin 1/2). Where a defect costs more at a greater charge, by these energies it never takes that charge with the Fermi level in the gap. For the Si vacancy (4−), O on K (3−), a lower form of O on Si (2−), O on Si (4−), O on Si (6−), O on Si (3−), K on O (−), K on O (3−) and a lower form of Si on O (2−) there is only a rough estimate from PBEsol, by which each would pin the Fermi level later. Around the K vacancy (−), its 8 nearest O (at first 2.71 to 3.16 Å away) move by up to 0.4 Å outwards, and its nearest K (at first 3.29 Å away) moves about 0.15 Å inwards.", "HSE06 often falls short in a gap this wide. DD-RSH-CAM, a hybrid whose exact exchange follows the crystal's screening in r²SCAN, puts the band edges 9.1 eV apart, by our DFT code and without spin–orbit coupling. In oxides that is often 0.5 eV or more too wide. With its edges in place of HSE06's, the same defects would give a p-type limit of 3.72 eV and an n-type limit of 1.80 eV. That can't be trusted across so large a difference, but the limits from HSE06 are probably too hopeful.", "O on K (3+), O on K (2+), O on Si (4+) and O on Si (3+) are left out, since each doesn't hold that charge here, and takes electrons from the valence band or from distant atoms. Si on O (4−) and Si on O (3−) are left out, since each doesn't hold that charge here, and gives electrons to the conduction band or to distant atoms. Whether a defect holds a charge was tested only in PBEsol or r²SCAN, so a state that is left out might be held with the Fermi level between r²SCAN's band edge and HSE06's. One of the runs for O on Si (2−) gave no usable energy, so a cheaper form may have been missed.", "Another form of this crystal is 4 meV per atom lower, so this one may be unstable to a distortion that this supercell can't hold."]}, "run_times": {"this_property": ["Our DFT code, r²SCAN single point (54 atoms, 12 k-points): 25 s on 16 vCPUs (Intel Xeon).", "Our DFT code, HSE06 single point (54 atoms, 9 k-points): 2.9 min on 32 vCPUs (Intel Xeon).", "Our DFT code, r²SCAN single point with band energies (54 atoms, 3×3×3 k-mesh, bands at 4 k-points): 20 s on 16 vCPUs (Intel Xeon).", "Our DFT code, r²SCAN DFPT Γ-point phonons, permittivity and Born charges with their ground state (54 atoms, 12 k-points, further k-points of its own for the field's response): 6.5 min on 16 vCPUs (Intel Xeon).", "pydefect, finite-size charge corrections, 140 runs: 2 to 4 s each on 4 vCPUs, summing to 5.5 min.", "Our DFT code, r²SCAN DFPT permittivity and Born charges with their ground state (54 atoms, 12 k-points, further k-points of its own for the field's response): 66 s on 16 vCPUs (Intel Xeon).", "Our DFT code, RPA@r²SCAN dielectric matrix at one q-point with its ground state (54 atoms, 1 k-point, 3,450 empty bands, 100 eV screening cutoff): 5.0 min on 16 vCPUs (Intel Xeon).", "Our DFT code, DD-RSH-CAM single point (54 atoms, 9 k-points): 3.0 min on 32 vCPUs (AMD EPYC).", "Its runs, timed or not, include those on the perfect crystal, and any on an element, but not those behind its hull of competing phases."]}}